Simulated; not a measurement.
{"formula": "YAgSe2", "space_group": "P2_12_12_1", "property": "point defect", "of": {"defect": "Y vacancy"}, "method": {"name": "HSE06 supercell at one k-point, with the atoms held where r²SCAN left them after a search in PBEsol, and corrected for its size", "program": "VASP 6.6.1, with our DFT code for the band gap and the permittivities, and pydefect 0.10.1 for the correction"}, "notes": ["Charges from +3 to −3 were calculated, in a supercell of 64 atoms whose images lie 10.9 Å apart. There, at one mean-value k-point, away from Γ, VASP relaxed 58 defect structures with PBEsol, and then, with r²SCAN, the best at each charge that the defect held. A relaxation stops, often at its first step in the second functional, once it is predicted to gain under 4 meV more in the first or 8 meV in the second, and that gain is counted. One that runs out of steps may have up to 50 meV left. The size correction (after Kumagai and Oba) uses a static permittivity of 14.6 to 17.3 by axis.", "Only the nearest neighbours are listed, so longer bonds may be left out.", "The remaining notes are on the crystal's structure and ground state.", "A real form can lie above another if it is made at high pressure or temperature. DFT can also misrank two forms, as r²SCAN puts rutile above anatase, and hcp Co above bcc.", "r²SCAN puts Cu's and Ag's filled d levels too high, so such a compound's gap is typically 0.6 to 1.1 eV too narrow, and can close."], "caution": "Some of these results are doubtful; see the notes after them.", "values": {"host_band_gap_eV": 2.06, "stable_charges": null, "transition_levels": [{"charges": "+1/-2", "above_valence_band_eV": null, "below_conduction_band_eV": null}, {"charges": "-2/-3", "above_valence_band_eV": null, "below_conduction_band_eV": null}]}, "structure": {"cell": {"a": 4.243, "b": 6.821, "c": 13.787}, "sites": [["Ag", "4a", 0.005, 0.2051, 0.3743], ["Y", "4a", 0.2302, 0.7055, 0.3725], ["Se", "4a", 0.2305, 0.5905, 0.7262], ["Se", "4a", 0.2349, 0.991, 0.5258]], "relaxed_in": "r²SCAN", "starting_structure": "a calculated one from the Materials Project"}, "ground_state": {"method": "r²SCAN", "program": "our DFT code", "energy_above_hull_meV_per_atom": 10, "magnetic_order": "none"}, "notes_on_the_results": {"notes": ["VASP then ran HSE06 on eight of the defect's structures and on the perfect cell, with the atoms held. Those are the states that were stable in r²SCAN or might become so, and the hybrid hasn't tested any other charge. The valence-band top is the perfect cell's highest level, moved by r²SCAN's step from its k-point to the true top, and the gap of 2.1 eV is HSE06's by our DFT code.", "The study in r²SCAN has these doubts. At a charge of −3 the search missed a lower structure, that of the next charge, so its energy and levels aren't settled. That charge may be the lowest in mid-gap, so the energy there isn't settled. The hybrid ran only on its structures, so a level beside a charge of −3 isn't settled here either.", "A carrier is widely spread in the hybrid. In so small a cell its exchange with itself and the size correction then make its level too deep, so that isn't settled. In our tests such acceptors came out 0.15 to 0.35 eV deeper than measured.", "As the Fermi level rises through the gap, the defect's charge seems to go from +1 to −2, then −3. (+1/−2) isn't settled, and came out 0.20 eV above the valence-band top and 1.86 eV below the conduction-band bottom. It takes more than one electron at once (negative U), and there the charge 0 lies 0.31 eV higher and −1 lies 0.13 eV higher. (−2/−3) isn't settled, and came out 0.49 eV above the valence-band top and 1.56 eV below the conduction-band bottom.", "Counting from the valence-band top, the study from r²SCAN's energies, in the same gap, has (+1/−2) unsettled at 0.14 eV; (−2/−3) at 0.39 eV. Not all of that study's levels are settled.", "At a charge of −3, one Ag atom nearby moves 1.3 Å towards the site, and then has 4 Se at 2.60 to 2.84 Å and 1 Ag at 3.04 Å, while one other Ag atom moves 1.2 Å towards the site. At a charge of −2, with one unpaired electron and 38% of the atoms' spin on four Se and one Ag, one Ag atom nearby moves 1.6 Å towards the site, and then has 4 Se at 2.61 to 2.99 Å and 1 Ag at 3.13 Å, while one other Ag atom moves 1.4 Å towards the site. At a charge of +1, one Se atom nearby moves 2.4 Å, into the empty site, and then has 2 Se at 2.42 to 2.45 Å.", "At a charge of −2 a carrier has a wide orbital, which in so small a cell gains up to 0.08 eV too much by exchange with itself, so it may be bound that much less.", "At a charge of +3, +1 and −1 at least one starting structure didn't settle, or rearranged the whole cell, and is left out. At a charge of −1 or above, the vacancy's holes can bond the anions around it in many ways. So further starting structures brought those anions together, or moved one towards the empty site. The most promising new structures, if any, were also relaxed in r²SCAN, and count where it finds them clearly lower. A still lower one isn't ruled out.", "The remaining notes are on the crystal's structure and ground state.", "The crystal lies 10 meV per atom above another structure of this formula, one built by analogy with a form of YAgTe₂, in space group P-42_1m."], "on_the_method": {"known_error": "This sort of defect wasn't checked systematically, but donors' levels deeper than 0.1 eV were 0.3 eV from measured ones on average, and anion vacancies' 0.5 eV."}}, "run_times": {"this_property": ["Our DFT code, r²SCAN single point (16 atoms, 24 k-points): 18 s on 4 vCPUs (AMD EPYC).", "Our DFT code, HSE06 single point with band energies (16 atoms, 24 k-points, bands at 2 k-points): 3.4 min on 16 vCPUs (AMD EPYC).", "Our DFT code, r²SCAN single point with band energies (16 atoms, 64 k-points, bands at 4 k-points): 32 s on 4 vCPUs (AMD EPYC).", "Our DFT code, r²SCAN DFPT Γ-point phonons, permittivity and Born charges with their ground state (16 atoms, 48 k-points, further k-points of its own for the field's response): 3.0 min on 16 vCPUs (AMD EPYC).", "pydefect, finite-size charge corrections, 78 runs: 2 to 3 s each on 4 vCPUs, summing to 3.0 min.", "Its runs, timed or not, include those on the perfect crystal, and the semilocal search for the defect's structures."]}}